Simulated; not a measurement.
{"formula": "La12Co6Ni", "space_group": "Im-3", "property": "orbital make-up of the electronic states", "method": {"name": "r²SCAN, with Löwdin's projections of the states", "program": "our DFT code", "known_error": "In our tests on 61 crystals, our DFT code and VASP agreed within 0.05 eV on a centre and 1 point on a share nine times in ten, but another choice of orbitals often changes a share by 10 to 60% of itself, and typically moves a centre by 0.1 eV, or by 0.3 for an early metal's d and 0.7 for a metal's p."}, "notes": ["Our DFT code projects the states on free atoms' orbitals, made orthogonal by Löwdin's method, and our own script averages over energy, so counts and shares are approximate.", "A shell's centre is the mean energy of the middle 80% of its filled states, over all its element's atoms, and its marks are the means around their 10% and 90% points. Its count includes its share of the bonds, so a formally empty shell has one too.", "Energies are from the Fermi level, and states are counted down to −12 eV, or −17 for La 5d. A shell may have gaps between its marks, so its centre is a mean and needn't be a level. Weight in a distant band can pull a mark far out, and the centre too.", "Densities of states are of both spins, and are converged to about 5%, except beside narrow peaks and in dips. Those at the Fermi level are averaged over about 0.1 eV, so beside a steep edge they take in its tail.", "The rest of the states lies in shells that aren't named, such as most elements' outer s, or in no orbital, as between the atoms. Most metals' empty p shells aren't projected on, so their neighbours' counts and shares take in part of that weight.", "The d shell of La is wide enough to take in part of the neighbours' states, so its weight in the filled states and at the Fermi level can be too high.", "The f shell of La is empty in the free atom, so its count is mixed in from other states, and its weight in the filled states and at the Fermi level depends much on the projection.", "The remaining notes are on the crystal's structure and ground state.", "r²SCAN puts the magnetic metals Cr, Fe and Co too low in energy beside many of their compounds, so one that has been made can seem unstable, most of all where that element is among its competing phases.", "r²SCAN can give a metal moments that are too large, or that the real one lacks, and can choose the wrong order."], "caution": "The crystal's structure or ground state is in some doubt; see the notes after the results.", "values": {"filled_shells": {"La 5d": {"electrons_per_atom": 2.3, "centre_eV": -1.51, "lower_mark_eV": -3.0, "upper_mark_eV": -0.3}, "La 4f": {"electrons_per_atom": 0.2, "centre_eV": -1.16, "lower_mark_eV": -2.5, "upper_mark_eV": -0.2}, "Co 3d": {"electrons_per_atom": 7.9, "centre_eV": -1.73, "lower_mark_eV": -2.8, "upper_mark_eV": -0.7}, "Ni 3d": {"electrons_per_atom": 8.9, "centre_eV": -1.0, "lower_mark_eV": -1.3, "upper_mark_eV": -0.6}}, "states_at_the_fermi_level_per_eV_per_atom": 0.91, "mean_states_per_eV_per_atom_in_ranges_from_the_fermi_level": {"−1.5 to 0 eV": 1.67, "−0.3 to 0 eV": 0.92, "0 to 0.3 eV": 0.83, "0 to 1.5 eV": 1.3}, "shares_at_the_fermi_level_percent": {"La 5d": 53, "Co 3d": 23, "La 4f": 6, "Ni 3d": 3, "the rest": 16}, "states_at_the_fermi_level_per_eV_per_atom_of_its_element": {"La 5d": 0.76, "La 4f": 0.083, "Co 3d": 0.66, "Ni 3d": 0.51}}, "structure": {"cell": {"a": 10.051}, "sites": [["La", "24g", 0, 0.1893, 0.3047], ["Co", "12e", 0.1135, 0, 0.5], ["Ni", "2a", 0, 0, 0]], "relaxed_in": "r²SCAN", "starting_structure": "a guess, made by putting other elements into a known structure and scaling its cell"}, "ground_state": {"method": "r²SCAN", "program": "our DFT code", "energy_above_hull_meV_per_atom": 130, "magnetic_order": "ferrimagnetic", "kind_of_order_is_decided_in_this_method": false}, "notes_on_the_results": {"notes": ["Within 1.5 eV of the Fermi level the density of states, per eV and atom and averaged over about 0.1 eV, is highest (2.49) at −1.10 eV. It stays above half of that from −2.53 to −0.48 eV, which reaches beyond those 1.5 eV. Within 1.5 eV of the Fermi level it is lowest (0.82) at +0.20 eV.", "The remaining notes are on the crystal's structure and ground state.", "The magnetic order is undecided, since the lowest states are too close to rank with confidence.", "A non-collinear magnetic order, of which none was calculated, is likely to be lower."]}, "run_times": {"this_property": ["Our DFT code, r²SCAN single point with density of states (19 atoms, 5×5×5 k-mesh, 10×10×10 k-mesh for the density of states, spin-polarised): 9.0 min on 16 vCPUs (Intel Xeon)."]}}